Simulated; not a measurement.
{"material": "amorphous SiO₂/largely crystalline HfO₂ with an oxide layer of 75% P and 25% Ta", "family": "dipole layers between amorphous silica and largely crystalline hafnia", "design": {"dopant": "Ta", "codopant": "P", "share": 75}, "added_cations_1e14_per_cm2": {"P": 5.44, "Ta": 1.81}, "method": "Learned potentials made this structure. NEP89 quenched the two films, and PET-MAD relaxed them, and then, with every mass set to 25 u, melted the middle of the stack at 5000 K, held it at 3200 K for 4.5 ps, cooled it to 1400 K in 9 ps and then to 100 K, and relaxed it. r²SCAN at 500 eV (PAW, Γ point, dipole correction) then relaxed it for up to 12 steps, towards 0.12 eV/Å. Atoms tagged 0 stayed where the potentials put them, and those tagged 2 moved as one body. The undoped stacks' and crystalline oxides' values were calculated beforehand in the DFT code, with the same PAW files. A threshold shift is the vacuum step of a blank, which is the same stack with a layer of HfO₂, less this stack's. In trials with P alone, no chain of bonds joined the silica to the hafnia in 3 of 16 cells. The shift of such a cell is that of two separate faces with the oxide between them, and not of a bonded gate stack.", "check_against_measurements": "This method missed its check: for six elements, differences between mean shifts were 0.32 V off, where 0.25 was allowed and predicting no change gives 0.44. That supports a large change's direction, and not its size. The other quantities are unchecked.", "limits": "There is no silicon channel, gate metal or fixed charge, and the layer was put at the interface by hand. The potentials have no explicit long-range electrostatics. PET-MAD's energies favour large dipoles more than r²SCAN's do, so it probably exaggerates differences between layers. The slab's free faces can set its gap. The melt's height is fixed by an assumed volume for each oxide, which the added thickness mostly repeats.", "note": "This is one small glass. Its step scatters from glass to glass by 0.6 to 1.2 V, depending on the layer, so only the mean of many is a prediction. A state's shares are as the DFT code divides it among the atoms, and another division would give other shares.", "zero_of_the_shifts": "The blank only adds HfO₂ to HfO₂, which should shift nothing, yet its vacuum step lies 0.26 ± 0.05 V from that of the stack with no layer, for an unknown cause. So the zero of these shifts is unsure by about that much, and those from the blank were mostly more negative than the measured ones.", "r2SCAN": {"vacuum_step_hafnia_less_silica_eV": 0.201, "slab_gap_eV": 3.529, "highest_filled_state_shares": {"Si": 0.0, "O": 0.94, "Hf": 0.05, "P": 0.0, "Ta": 0.0}, "lowest_empty_state_shares": {"Si": 0.0, "O": 0.35, "Hf": 0.11, "P": 0.01, "Ta": 0.53}, "threshold_shift_V": -2.133, "largest_force_left_eV_per_angstrom": 0.064, "dopants": {"P": {"effective_coordination_number": 3.94, "oxygen_bond_angstrom": 1.534, "share_of_its_oxygens_on_Si": 0.26, "share_of_its_oxygens_on_Hf": 0.57}, "Ta": {"effective_coordination_number": 5.48, "oxygen_bond_angstrom": 1.972, "share_of_its_oxygens_on_Si": 0.08, "share_of_its_oxygens_on_Hf": 0.67}}, "Si_O_Si_bridges": 44, "oxygens_on_one_Si": 8, "O_O_bonds": 0}, "structure_from_the_learned_potentials": {"cell_angstrom": [10.5, 10.5, 30.0], "elements": "Si O O O O Si Si O O O Si O Si O O Si Si O Si Si O O O O O O O Si O O Si O O O O O O O Si O Si Si O O Si O Si O O O O Si O O O O Si O O O Si O O Si O O Si O O Si Si Si O Hf Hf O O O O O O O O Hf O Hf O O O O O Hf O Hf O Hf O O O O O Hf Hf O O Hf Hf O O O O O Hf Hf O O O O Hf Hf O O O O Hf Hf O O O O Hf Hf O O Hf Hf O Hf Hf O O O Hf O O P O O O O P O O P P O O O O O O Ta O O P O O Ta P O O O", "tags": "0000010110110111001010101011001011000011011001010110110111100001101001002212221211111122212121211221211122121112221111221221121112222221122122111111111111111111111111111111", "positions_angstrom": [[2.89, 8.423, 5.695], [7.888, 6.806, 6.043], [8.286, 2.009, 7.021], [9.665, 8.575, 5.547], [4.387, 8.602, 5.12], [9.026, 2.775, 11.337], [6.776, 9.222, 8.576], [4.165, 3.503, 9.646], [0.244, 5.811, 12.44], [8.072, 8.752, 7.713], [0.346, 9.457, 12.04], [0.372, 5.432, 9.935], [1.938, 3.24, 6.762], [7.278, 0.061, 9.352], [8.36, 6.551, 13.495], [9.265, 5.297, 9.754], [1.843, 8.073, 8.236], [3.144, 2.26, 6.282], [9.39, 6.719, 12.24], [1.388, 6.0, 6.237], [5.898, 1.925, 10.47], [4.971, 0.527, 5.53], [1.815, 8.84, 12.287], [1.742, 9.541, 5.338], [8.685, 3.82, 10.159], [8.966, 5.626, 8.231], [8.642, 6.319, 10.856], [9.546, 9.868, 16.69], [0.643, 9.047, 7.695], [0.4, 2.81, 6.458], [0.574, 1.161, 9.959], [2.182, 4.626, 5.999], [4.228, 8.466, 11.414], [6.502, 7.741, 14.758], [7.006, 9.18, 5.285], [5.868, 2.868, 5.974], [1.496, 6.551, 7.768], [10.315, 5.756, 5.939], [2.719, 8.002, 11.234], [6.281, 8.212, 9.764], [8.16, 8.385, 6.118], [6.894, 0.705, 10.785], [8.123, 1.452, 11.524], [10.125, 0.452, 6.067], [8.85, 5.644, 6.608], [2.162, 1.55, 9.937], [0.329, 9.528, 6.157], [2.154, 8.329, 9.765], [4.987, 1.571, 8.033], [10.493, 2.22, 11.043], [2.542, 6.414, 11.414], [9.874, 1.693, 7.039], [0.282, 10.211, 10.62], [6.341, 9.985, 11.715], [2.157, 7.042, 5.26], [6.352, 7.302, 12.288], [5.824, 8.49, 11.301], [2.049, 3.944, 11.09], [9.744, 8.296, 12.133], [5.635, 9.435, 7.45], [4.702, 1.822, 6.441], [6.578, 3.609, 8.336], [3.113, 8.473, 7.312], [1.313, 5.375, 11.253], [1.986, 1.069, 14.371], [1.97, 3.516, 8.347], [2.6, 3.134, 9.784], [10.328, 1.296, 8.524], [8.047, 4.34, 6.144], [5.452, 2.689, 9.117], [7.188, 3.207, 6.866], [5.518, 9.542, 5.836], [3.486, 2.106, 23.053], [10.485, 0.635, 24.446], [2.575, 7.476, 19.532], [6.981, 2.105, 23.057], [5.23, 4.593, 24.823], [5.236, 7.034, 24.873], [5.255, 8.711, 21.229], [5.237, 9.842, 24.819], [8.739, 9.044, 21.267], [4.048, 6.005, 19.382], [7.514, 7.981, 19.341], [5.78, 1.654, 18.633], [9.063, 2.553, 17.069], [0.025, 4.715, 20.794], [10.482, 4.633, 22.866], [10.48, 7.357, 23.06], [10.49, 9.884, 22.861], [5.472, 2.192, 16.559], [1.738, 9.84, 24.817], [3.574, 10.311, 20.726], [3.483, 4.634, 22.867], [3.281, 4.459, 20.612], [10.483, 2.108, 23.059], [6.879, 3.941, 20.643], [1.758, 0.497, 20.835], [3.483, 7.354, 23.063], [8.731, 4.593, 24.821], [6.411, 10.253, 18.256], [6.988, 7.353, 23.054], [6.848, 9.597, 20.592], [5.464, 5.529, 17.855], [1.718, 5.855, 20.544], [1.737, 1.781, 24.869], [3.486, 0.635, 24.444], [3.922, 1.33, 15.416], [8.729, 7.037, 24.88], [4.77, 10.111, 15.682], [5.052, 3.492, 21.294], [6.718, 5.976, 20.637], [3.489, 9.879, 22.862], [6.984, 5.887, 24.45], [8.732, 3.223, 23.348], [5.656, 3.771, 18.915], [3.503, 9.144, 19.171], [1.072, 1.771, 18.571], [9.221, 6.338, 20.408], [6.982, 0.637, 24.448], [8.733, 8.473, 23.345], [1.633, 3.442, 21.229], [1.731, 4.589, 24.821], [8.737, 9.846, 24.813], [5.529, 0.73, 20.495], [8.984, 4.524, 17.18], [1.733, 8.47, 23.345], [8.771, 3.632, 21.283], [7.07, 4.577, 16.516], [2.703, 3.696, 18.764], [5.231, 1.786, 24.876], [5.232, 3.225, 23.348], [5.236, 8.471, 23.346], [1.727, 7.032, 24.875], [6.984, 9.883, 22.864], [10.479, 5.885, 24.451], [6.219, 9.078, 16.58], [1.917, 7.089, 17.589], [1.734, 3.223, 23.346], [3.48, 5.885, 24.453], [7.698, 5.594, 18.55], [8.731, 1.786, 24.875], [6.984, 4.631, 22.866], [0.152, 9.795, 20.762], [7.603, 2.271, 19.339], [10.226, 2.235, 14.237], [0.45, 7.489, 17.707], [9.022, 3.664, 12.72], [9.529, 0.05, 18.131], [9.492, 4.426, 15.105], [6.219, 5.339, 13.903], [2.48, 2.262, 18.298], [1.861, 8.512, 21.219], [0.409, 8.176, 19.103], [9.013, 3.288, 14.244], [6.8, 6.744, 13.7], [7.635, 2.767, 14.547], [0.003, 0.325, 15.725], [0.002, 10.499, 13.258], [9.659, 1.025, 20.5], [0.04, 8.55, 16.653], [2.688, 2.134, 16.779], [5.809, 3.778, 15.261], [9.98, 3.896, 18.98], [3.621, 1.424, 18.97], [0.505, 0.891, 14.417], [10.056, 6.288, 17.474], [4.568, 4.785, 16.206], [9.55, 1.917, 18.863], [7.853, 6.576, 19.779], [4.703, 2.651, 14.167], [5.627, 7.405, 17.353], [8.136, 9.518, 16.078]]}, "structure_after_r2SCAN": {"cell_angstrom": [10.5, 10.5, 30.0], "elements": "Si O O O O Si Si O O O Si O Si O O Si Si O Si Si O O O O O O O Si O O Si O O O O O O O Si O Si Si O O Si O Si O O O O Si O O O O Si O O O Si O O Si O O Si O O Si Si Si O Hf Hf O O O O O O O O Hf O Hf O O O O O Hf O Hf O Hf O O O O O Hf Hf O O Hf Hf O O O O O Hf Hf O O O O Hf Hf O O O O Hf Hf O O O O Hf Hf O O Hf Hf O Hf Hf O O O Hf O O P O O O O P O O P P O O O O O O Ta O O P O O Ta P O O O", "tags": "0000010110110111001010101011001011000011011001010110110111100001101001002212221211111122212121211221211122121112221111221221121112222221122122111111111111111111111111111111", "positions_angstrom": [[2.89, 8.423, 5.695], [7.888, 6.806, 6.043], [8.286, 2.009, 7.021], [9.665, 8.575, 5.547], [4.387, 8.602, 5.12], [9.061, 2.796, 11.328], [6.776, 9.222, 8.576], [4.18, 3.517, 9.626], [0.298, 5.854, 12.422], [8.072, 8.752, 7.713], [0.399, 9.492, 12.004], [0.414, 5.428, 9.923], [1.938, 3.24, 6.762], [7.274, 0.068, 9.333], [8.404, 6.584, 13.453], [9.305, 5.312, 9.753], [1.843, 8.073, 8.236], [3.144, 2.26, 6.282], [9.447, 6.762, 12.225], [1.388, 6.0, 6.237], [5.893, 1.903, 10.467], [4.971, 0.527, 5.53], [1.86, 8.864, 12.26], [1.742, 9.541, 5.338], [8.71, 3.843, 10.149], [8.966, 5.626, 8.231], [8.712, 6.368, 10.828], [9.644, 9.812, 16.562], [0.643, 9.047, 7.695], [0.4, 2.81, 6.458], [0.6, 1.17, 9.944], [2.182, 4.626, 5.999], [4.265, 8.487, 11.393], [6.466, 7.717, 14.618], [7.006, 9.18, 5.285], [5.868, 2.868, 5.974], [1.496, 6.551, 7.768], [10.315, 5.756, 5.939], [2.761, 8.011, 11.224], [6.289, 8.2, 9.737], [8.16, 8.385, 6.118], [6.92, 0.702, 10.782], [8.152, 1.473, 11.481], [10.125, 0.452, 6.067], [8.85, 5.644, 6.608], [2.192, 1.555, 9.919], [0.329, 9.528, 6.157], [2.174, 8.321, 9.755], [4.987, 1.571, 8.033], [10.524, 2.24, 11.009], [2.592, 6.422, 11.386], [9.874, 1.693, 7.039], [0.321, 10.205, 10.56], [6.404, 9.957, 11.7], [2.157, 7.042, 5.26], [6.381, 7.222, 12.189], [5.862, 8.468, 11.286], [2.086, 3.954, 11.09], [9.795, 8.339, 12.124], [5.635, 9.435, 7.45], [4.702, 1.822, 6.441], [6.578, 3.609, 8.336], [3.113, 8.473, 7.312], [1.356, 5.389, 11.248], [2.093, 1.075, 14.318], [1.97, 3.516, 8.347], [2.618, 3.141, 9.783], [10.328, 1.296, 8.524], [8.047, 4.34, 6.144], [5.461, 2.683, 9.124], [7.188, 3.207, 6.866], [5.518, 9.542, 5.836], [3.722, 1.976, 23.106], [10.721, 0.506, 24.499], [2.754, 7.371, 19.54], [7.217, 1.976, 23.111], [5.466, 4.463, 24.876], [5.472, 6.904, 24.927], [5.483, 8.598, 21.31], [5.473, 9.713, 24.872], [9.012, 8.9, 21.348], [4.246, 5.928, 19.4], [7.667, 7.925, 19.468], [5.965, 1.568, 18.591], [9.323, 2.591, 17.006], [0.235, 4.585, 20.836], [10.718, 4.504, 22.919], [10.716, 7.227, 23.114], [10.727, 9.755, 22.915], [5.589, 2.192, 16.52], [1.974, 9.71, 24.87], [3.816, 10.17, 20.769], [3.719, 4.504, 22.921], [3.501, 4.353, 20.644], [10.719, 1.978, 23.113], [7.096, 3.798, 20.67], [2.01, 0.39, 20.884], [3.72, 7.225, 23.116], [8.967, 4.463, 24.875], [6.533, 10.338, 17.883], [7.224, 7.223, 23.108], [7.111, 9.479, 20.783], [5.68, 5.524, 17.887], [1.921, 5.736, 20.547], [1.974, 1.652, 24.923], [3.722, 0.506, 24.498], [4.051, 1.323, 15.347], [8.966, 6.908, 24.934], [4.885, 10.098, 15.472], [5.276, 3.34, 21.317], [6.956, 5.825, 20.638], [3.726, 9.75, 22.916], [7.22, 5.757, 24.503], [8.968, 3.093, 23.401], [5.908, 3.732, 18.913], [3.752, 9.002, 19.223], [1.257, 1.672, 18.589], [9.438, 6.237, 20.409], [7.219, 0.508, 24.502], [8.969, 8.343, 23.399], [1.864, 3.341, 21.268], [1.967, 4.46, 24.875], [8.974, 9.716, 24.867], [5.806, 0.551, 20.42], [9.186, 4.539, 17.174], [1.969, 8.341, 23.399], [9.0, 3.489, 21.32], [7.259, 4.538, 16.505], [2.934, 3.564, 18.806], [5.467, 1.656, 24.929], [5.469, 3.095, 23.401], [5.473, 8.341, 23.4], [1.963, 6.902, 24.929], [7.22, 9.753, 22.918], [10.715, 5.756, 24.504], [6.331, 9.035, 16.394], [2.117, 7.116, 17.564], [1.97, 3.094, 23.399], [3.717, 5.755, 24.506], [7.913, 5.65, 18.494], [8.968, 1.656, 24.928], [7.221, 4.501, 22.92], [0.408, 9.698, 20.837], [7.808, 2.179, 19.316], [10.399, 2.317, 14.19], [0.65, 7.518, 17.679], [9.097, 3.686, 12.697], [9.536, 0.077, 17.945], [9.61, 4.487, 15.054], [6.322, 5.281, 13.841], [2.676, 2.142, 18.315], [2.097, 8.386, 21.247], [0.585, 8.177, 19.087], [9.14, 3.318, 14.234], [6.833, 6.691, 13.618], [7.798, 2.732, 14.547], [0.042, 0.312, 15.585], [0.089, 10.617, 13.134], [9.858, 0.841, 20.382], [0.258, 8.592, 16.629], [2.856, 2.044, 16.789], [5.942, 3.741, 15.308], [10.15, 3.841, 18.997], [3.817, 1.281, 18.954], [0.609, 0.937, 14.344], [10.264, 6.313, 17.42], [4.747, 4.802, 16.242], [9.72, 1.846, 18.799], [8.066, 6.502, 19.805], [4.828, 2.678, 14.142], [5.853, 7.387, 17.311], [8.295, 9.316, 15.914]]}, "run_times": ["melt and quench of 2 cells with the learned potential PET-MAD, 64 runs (172 atoms): 2,113 to 5,304 s each on 4 vCPUs (AMD EPYC, Intel Xeon).", "r²SCAN relaxation, 128 runs (172 atoms): 117 to 1,075 s each on 16 vCPUs (AMD EPYC, Intel Xeon).", "HSE06 single point, 4 runs (172 atoms): 440 to 732 s each on 16 vCPUs (AMD EPYC, Intel Xeon)."]}